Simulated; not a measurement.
{"title": "The resistivity that dilute In adds to MoSi2", "method": "Plane-wave PAW DFT in our DFT code, at 570 eV with a Fermi–Dirac smearing of 0.1 eV. In a small cell of 81 sites, r²SCAN relaxed each defect from one or more shaken starts with no symmetry, and the lowest end was searched for lower electronic and magnetic states in each functional but LAK, which is run without spin, and only where r²SCAN finds no moment. A moment that gains under 0.01 eV is dropped. That form, and up to two within 0.2 eV of it, were then relaxed with their symmetry held in a large cell of 225 sites at the crystal's own lattice, which chose between them. The resistivity is that of a lone defect in the infinite metal, to all orders in the large cell's self-consistent potential (on 4×4×4 k-points), and is averaged over its equivalent sites and orientations. One at.% is one defect for each 100 of the crystal's atoms. PBEsol, RPBE and LAK take the same structure, scaled to their own volume of the crystal. It's the cold, dilute limit, with no phonons, clusters or Kondo effect, and with no spin–orbit coupling unless that is named.", "our tests": "In our r²SCAN tests on about ten symmetric defects in six good metals, a denser mesh or a smearing of 0.04 eV changed the resistivity by at most 2%, and a cell of half the size by at most 4% (or 5% for one very weak scatterer). On 28 impurities' places, about twice as many fresh starts of the same kinds found nothing lower by more than about 0.01 eV, but other kinds of start often did. The functionals' spread is no bound on the error. Where H, B, C, N, O, F, P, S, Cl or Ar stands for a host atom, it was also searched from farther off that site. That found a lower form or pair at about one site in five, as their records say. Other guests had that search only in a few roomy hosts. About 600 of the searched sites also had a wider search in VASP, which led to a still lower form or pair at about 4% of them, so some of the rest probably have one too.", "lab check": "This method passed its lab check on elemental metals. The main method differed from the measured residual resistivities of 67 solutes and vacancies, in 12 elemental metals, by 30% on average, where our limit for passing is 35%. The 6 vacancies were off by a factor of 1.6 on average (5 too high), and the 12 solutes in cobalt by a factor of 1.6 on average (11 too low). The worst was a magnetic solute, too low by a factor of 4.9 in r²SCAN, but within a quarter in three other functionals. The main method differed from 6 less certain values, among them Ru's only two, by a factor of 2.3 on average. We found no measurement for Rh, Ir or a compound.", "host": {"formula": "MoSi2", "structure": "C11b", "space group": "I4/mmm (139)", "a, b and c in r²SCAN, Å": [3.202, 3.202, 7.819]}, "defects": [{"defect": "In on the Mo site", "the added resistivity in the dilute limit, in µΩ·cm per at.%, as a mean over directions": {"r²SCAN": 251.0, "PBEsol": 218.0, "RPBE": 227.0, "LAK": 293.0}, "the methods' range, as % of their mean": 30, "that resistivity along each axis, in r²SCAN": {"a": 342.0, "c": 70.2}, "that resistivity from the small cell, in r²SCAN": {"relaxed": 338.0, "with the host's atoms left on their sites": 361.0}, "the relaxed defect, in r²SCAN": {"nearest atoms' distances from it, Å (and those of their sites in the perfect crystal)": ["2 Si at 2.73 (2.62)", "8 Si at 2.76 (2.60)", "4 Mo at 3.20 (3.20)"], "largest move of a host atom, Å": 0.16, "swelling of the crystal at a fixed number of sites, Å³, from the stress": 11.2, "Bader charge, e": 0.48, "host atoms' median Bader charges, e": {"Mo": 0.15, "Si": -0.08}}, "search": {"starts": 1}, "doubts": ["Some of these results are doubtful; see the notes after them."], "notes_on_the_results": {"doubts": ["Defects add very much in this crystal, as they do in semimetals. The value is only the slope at vanishing concentration, with the pure, cold crystal's Fermi level. A whole at.% would shift and blur the bands, and may add far less, as it may at room temperature.", "The small cell's value is 35% higher, so the large one's may not have converged.", "Its r²SCAN energy of formation is about 0.4 eV lower than in the small cell, and so may not have converged.", "In r²SCAN, PBEsol, RPBE and LAK the program warns that the defect's disturbance fills the supercell."]}}, {"defect": "In on the Si site", "the added resistivity in the dilute limit, in µΩ·cm per at.%, as a mean over directions": {"r²SCAN": 15.6, "PBEsol": 11.7, "RPBE": 13.0, "LAK": 21.9}, "the methods' range, as % of their mean": 66, "that resistivity along each axis, in r²SCAN": {"a": 16.2, "c": 14.2}, "that resistivity from the small cell, in r²SCAN": {"relaxed": 25.2, "with the host's atoms left on their sites": 27.2}, "the relaxed defect, in r²SCAN": {"nearest atoms' distances from it, Å (and those of their sites in the perfect crystal)": ["1 Si at 2.65 (2.62)", "1 Mo at 2.67 (2.57)", "4 Si at 2.67 (2.60)", "4 Mo at 2.72 (2.63)", "4 Si at 3.19 (3.20)"], "largest move of a host atom, Å": 0.1, "swelling of the crystal at a fixed number of sites, Å³, from the stress": 9.6, "Bader charge, e": 0.29, "host atoms' median Bader charges, e": {"Mo": 0.15, "Si": -0.08}}, "search": {"starts": 1}, "doubts": ["Some of these results are doubtful; see the notes after them."], "notes_on_the_results": {"doubts": ["Defects add very much in this crystal, as they do in semimetals. The value is only the slope at vanishing concentration, with the pure, cold crystal's Fermi level. A whole at.% would shift and blur the bands, and may add far less, as it may at room temperature.", "The small cell's value is 62% higher, so the large one's may not have converged.", "In r²SCAN, PBEsol, RPBE and LAK the program warns that the defect's disturbance fills the supercell."]}}], "where it sits": {"about": "Each place's energy over the lowest one's, in eV, with any host atom that it replaces returned to the crystal. Vibrations are left out, and this doesn't say how much dissolves. The energies depend on the host's chemical potentials, and are given at the two outer bounds, where one of its own point defects costs nothing. A compound that forms a second phase first can stop an eV or more short of either. A functional is left out if those defects lack it, or if in it they would form by themselves. A place that is lowest at both bounds is lowest at any composition, and otherwise these don't settle it.", "at the bound that is rich in Mo": {"on the Mo site": {"r²SCAN": 6.98, "PBEsol": 6.74, "RPBE": 6.34}, "on the Si site": {"r²SCAN": 0.0, "PBEsol": 0.0, "RPBE": 0.0}}, "at the bound that is rich in Si": {"on the Mo site": {"r²SCAN": 0.0, "PBEsol": 0.0, "RPBE": 0.0}, "on the Si site": {"r²SCAN": 1.87, "PBEsol": 1.89, "RPBE": 1.7}}, "halfway between those": {"on the Mo site": {"r²SCAN": 2.56, "PBEsol": 2.43, "RPBE": 2.32}, "on the Si site": {"r²SCAN": 0.0, "PBEsol": 0.0, "RPBE": 0.0}}}, "series": ["The resistivity of In in place of an atom in conductors for wiring (those whose own defects typically add over 60 µΩ·cm per at.%)", "The resistivity of foreign atoms on the Mo site of MoSi2", "The resistivity of foreign atoms on the Si site of MoSi2"], "structures, in r²SCAN": {"crystal": {"primitive vectors, Å": [[0.0, -3.2017, 0.0], [-3.2017, 0.0, 0.0], [1.6009, -1.6009, -3.9094]], "atoms, Å": ["Mo 0 0 0", "Si -1.6009 -1.6009 -1.288", "Si 0 -3.2017 -2.6215"], "supercell, in primitive vectors": [[0, 5, 0], [-5, 0, 0], [-4, 4, 3]]}, "In on the Mo site": {"place in the crystal, Å": [0.0, 0.0, 0.0], "nearest atoms, from there": ["In 0 0 0", "Si 0 0 2.73", "Si 0 0 -2.73", "Si 1.711 1.711 1.321", "Si -1.711 1.711 1.321", "Si 1.711 -1.711 1.321", "Si -1.711 -1.711 1.321", "Si -1.711 1.711 -1.321", "Si 1.711 1.711 -1.321", "Si -1.711 -1.711 -1.321", "Si 1.711 -1.711 -1.321", "Mo 0 -3.203 0", "Mo 0 3.203 0", "Mo -3.203 0 0", "Mo 3.203 0 0", "Si 0 3.209 2.616", "Si -3.209 0 2.616", "Si 3.209 0 2.616", "Si 0 -3.209 2.616", "Si 0 3.209 -2.616", "Si -3.209 0 -2.616", "Si 3.209 0 -2.616", "Si 0 -3.209 -2.616"]}, "In on the Si site": {"place in the crystal, Å": [-1.601, -1.601, -1.288], "nearest atoms, from there": ["In 0 0 -0.047", "Si 0 0 2.605", "Mo 1.655 -1.655 1.339", "Mo -1.655 -1.655 1.339", "Mo 1.655 1.655 1.339", "Mo -1.655 1.655 1.339", "Si 1.644 1.644 -1.369", "Si -1.644 1.644 -1.369", "Si 1.644 -1.644 -1.369", "Si -1.644 -1.644 -1.369", "Mo 0 0 -2.72", "Si 0 -3.188 0.009", "Si 0 3.188 0.009", "Si -3.188 0 0.009", "Si 3.188 0 0.009", "Si 0 3.207 2.587", "Si 3.207 0 2.587", "Si -3.207 0 2.587", "Si 0 -3.207 2.587", "Mo 0 3.212 -2.629", "Mo -3.212 0 -2.629", "Mo 3.212 0 -2.629", "Mo 0 -3.212 -2.629"]}}, "run_times": ["r²SCAN relaxation of the perfect crystal in our DFT code (3 atoms): 12 s on 8 vCPUs (AMD EPYC).", "r²SCAN relaxations from several starts, without symmetry, in our DFT code, 2 runs (81 atoms): 557 to 955 s each on 16 vCPUs (Intel Xeon, Intel Xeon 6975P-C).", "r²SCAN search for lower electronic states in our DFT code, 2 runs (81 atoms): 445 to 617 s each on 16 vCPUs (Intel Xeon, Intel Xeon 6975P-C).", "PBEsol stresses of the perfect crystal, for its volume, in our DFT code (3 atoms): 15 s on 8 vCPUs (AMD EPYC).", "PBEsol search for lower electronic states in our DFT code, 2 runs (81 atoms): 100 to 117 s each on 16 vCPUs (AMD EPYC).", "RPBE stresses of the perfect crystal, for its volume, in our DFT code (3 atoms): 17 s on 8 vCPUs (AMD EPYC).", "RPBE search for lower electronic states in our DFT code, 2 runs (81 atoms): 278 to 324 s each on 16 vCPUs (Intel Xeon, Intel Xeon Platinum 8259CL).", "r²SCAN relaxation in our DFT code, 2 runs (225 atoms): 136 to 314 s each on 16 vCPUs (Intel Xeon 6975P-C).", "r²SCAN residual resistivity in our DFT code, 6 runs (81 to 225 atoms): 127 to 705 s each on 16 vCPUs (AMD EPYC, Intel Xeon, Intel Xeon 6975P-C).", "PBEsol residual resistivity in our DFT code, 2 runs (225 atoms): 276 to 588 s each on 16 vCPUs (AMD EPYC, Intel Xeon 6975P-C).", "RPBE residual resistivity in our DFT code, 2 runs (225 atoms): 426 to 529 s each on 16 vCPUs (Intel Xeon 6975P-C).", "LAK stresses of the perfect crystal, for its volume, in our DFT code (3 atoms): 19 s on 8 vCPUs (AMD EPYC).", "LAK residual resistivity in our DFT code, 2 runs (225 atoms): 449 to 792 s each on 16 vCPUs (Intel Xeon 6975P-C).", "r²SCAN single point on the perfect supercell in our DFT code, 2 runs (81 to 225 atoms): 13 to 53 s each on 16 vCPUs (AMD EPYC).", "PBEsol single point on the perfect supercell in our DFT code (225 atoms): 41 s on 16 vCPUs (AMD EPYC).", "RPBE single point on the perfect supercell in our DFT code (225 atoms): 43 s on 16 vCPUs (AMD EPYC).", "r²SCAN stresses of the perfect crystal, for its volume, in our DFT code (3 atoms): 15 s on 8 vCPUs (AMD EPYC)."]}